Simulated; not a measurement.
{"formula": "Na2AgMnF8", "space_group": "Cmmm", "property": "band gap", "method": {"name": "HSE06, without phonons or spin–orbit coupling", "program": "dft", "known_error": "In our tests on 44 magnetic insulators of 3d metals, HSE06 missed the measured gap, mostly an edge of absorption, by 0.7 eV on average, and was usually too wide."}, "notes": ["Whether the gap is direct is judged in the zone of the magnetic cell, which is twice as large as the crystal's primitive cell and folds its bands.", "Excitations within a partly filled d shell can absorb light far below this gap.", "The remaining notes are on the crystal's structure and ground state.", "r²SCAN+U can choose the wrong magnetic order, or give one to a crystal that really has none."], "caution": "The crystal's structure or ground state is in some doubt; see the notes after the results.", "structure": {"cell": {"a": 6.767, "b": 7.045, "c": 6.78}, "sites": [["Na", "4k", 0, 0, 0.2565], ["Ag", "2b", 0.5, 0, 0], ["Mn", "2c", 0.5, 0, 0.5], ["F", "4g", 0.2046, 0, 0], ["F", "4h", 0.2334, 0, 0.5], ["F", "8n", 0, 0.3234, 0.3044]], "relaxed_in": "r²SCAN+U (U = 1.7 eV on Mn)", "starting_structure": "a calculated one from the Alexandria database"}, "values": {"band_gap_eV": 2.88, "gap_type": "indirect", "least_direct_gap_eV": 3.04, "sizes_of_the_largest_moments_within_atomic_spheres_μB": {"Mn": 2.53, "Ag": 0.57, "F": 0.11}}, "ground_state": {"method": "r²SCAN+U", "program": "dft", "energy_above_hull_meV_per_atom": 28, "band_gap_eV": 1.19, "magnetic_order": "antiferromagnetic"}, "notes_on_the_results": {"notes": ["The remaining notes are on the crystal's structure and ground state.", "In rougher runs, whose k-points may differ, another magnetic order lies only 2.9 meV per Ag or Mn atom above the one that is given, and has a gap in r²SCAN+U that is about 0.3 eV narrower."]}, "run_times": {"this_property": ["HSE06 single point with band energies (24 atoms, 30 k-points, bands at 10 k-points, spin-polarised): 96 s on 16 vCPUs (Intel Xeon)."]}}